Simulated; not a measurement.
{"formula": "Mg2RuH6", "space_group": "Fm-3m", "property": "quasiparticle band gap", "method": {"name": "G₀W₀ from r²SCAN, without phonons or spin–orbit coupling, but for the values that name the coupling", "program": "dft", "known_error": "In our tests on nine compounds of Fe, Co, Ni, Ru or Pt without moments, whose gaps are under 3 eV, G₀W₀ from r²SCAN missed the measured gap by 0.25 eV on average, and was usually too wide."}, "notes": ["For the gap with spin–orbit coupling, each band edge is moved as the coupling moves it in r²SCAN.", "Excitons absorb light below this gap: by some tens of meV in a covalent semiconductor, by up to several tenths of an eV in an oxide, and by 1 to 4 eV where molecular ions or separate groups, such as NO₂⁻ or VO₄³⁻, hold them.", "The DFT code gives the quasiparticle levels, and our own scripts extrapolate them in plane waves and k-points and interpolate them onto a denser mesh of k-points."], "structure": {"cell": {"a": 6.605}, "sites": [["Mg", "8c", 0.25, 0.25, 0.25], ["Ru", "4a", 0, 0, 0], ["H", "24e", 0.2526, 0, 0]], "relaxed_in": "r²SCAN", "starting_structure": "a calculated one from the Materials Project"}, "values": {"band_gap_eV": 4.75, "gap_type": "direct, or nearly so", "valence_top_at": "X", "conduction_bottom_at": "X", "least_direct_gap_eV": 4.75, "numerical_error_eV": 0.06, "quasiparticle_weight_at_valence_top": 0.76, "quasiparticle_weight_at_conduction_bottom": 0.8, "gap_between_the_same_states_in_r²SCAN_eV": 3.51, "gap_between_the_same_states_with_bare_exchange_eV": 11.9, "band_gap_with_spin_orbit_eV": 4.69, "least_direct_gap_with_spin_orbit_eV": 4.69}, "ground_state": {"method": "r²SCAN", "program": "dft", "energy_above_hull_meV_per_atom": 0, "band_gap_eV": 3.51, "magnetic_order": "none"}, "notes_on_the_results": {"notes": ["Other k-points, in another valley or along a flat band, lie so near an edge in energy that whether the gap is direct is too close to tell. Taken at face value, the valence band is about as high at W as at X.", "On 64 k-points, with the screening and the empty bands cut off at 100 eV, G₀W₀'s gap is an unconverged 4.60 eV. Extrapolating the mesh, from 27 and 64 points, changes that by 0.00 eV. Extrapolating the basis, by runs with harder PAW files and cutoffs of up to 400 eV on a coarser mesh, and by a remainder that is fitted to higher cutoffs in small cells, changes it by +0.15 eV. The numerical error is about ±0.06 eV, mostly from the basis."]}, "run_times": {"this_property": ["G₀W₀@r²SCAN quasiparticle energies with their ground state, 6 runs (9 atoms): from 7 s (2×2×2 k-mesh, 185 bands, 100 eV screening cutoff) to 58 s (2×2×2 k-mesh, 1,330 bands, 400 eV screening cutoff) on 4 vCPUs (Intel Xeon), summing to 2.0 min.", "r²SCAN single point with band energies (9 atoms, 5×5×5 k-mesh, bands at 7 k-points): 5 s on 4 vCPUs (Intel Xeon).", "r²SCAN+SOC single point with band energies (9 atoms, 5×5×5 k-mesh, with a search for the band edges over many further k-points): 4 s on 16 vCPUs (Intel Xeon).", "Together these used 9.4 vCPU-minutes."]}}